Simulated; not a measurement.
{"formula": "LaPt2Ge2", "space_group": "P2_1/c", "property": "orbital make-up of the electronic states", "method": {"name": "r²SCAN, with Löwdin's projections of the states", "program": "our DFT code", "known_error": "In our tests on 61 crystals, our DFT code and VASP agreed within 0.05 eV on a centre and 1 point on a share nine times in ten, but another choice of orbitals often changes a share by 10 to 60% of itself, and typically moves a centre by 0.1 eV, or by 0.3 for an early metal's d and 0.7 for a metal's p."}, "notes": ["Our DFT code projects the states on free atoms' orbitals, made orthogonal by Löwdin's method, and our own script averages over energy, so counts and shares are approximate.", "A shell's centre is the mean energy of the middle 80% of its filled states, over all its element's atoms, and its marks are the means around their 10% and 90% points. Its count includes its share of the bonds, so a formally empty shell has one too.", "Energies are from the Fermi level, and states are counted down to −12 eV, or −17 for La 5d, Ge 4s and Ge 4p. A shell may have gaps between its marks, so its centre is a mean and needn't be a level. Weight in a distant band can pull a mark far out, and the centre too.", "Densities of states are of both spins, and are converged to about 5%, except beside narrow peaks and in dips. Those at the Fermi level are averaged over about 0.1 eV, so beside a steep edge they take in its tail.", "The rest of the states lies in shells that aren't named, such as most elements' outer s, or in no orbital, as between the atoms. Most metals' empty p shells aren't projected on, so their neighbours' counts and shares take in part of that weight.", "The d shell of La is wide enough to take in part of the neighbours' states, so its weight in the filled states and at the Fermi level can be too high.", "The f shell of La is empty in the free atom, so its count is mixed in from other states, and its weight in the filled states and at the Fermi level depends much on the projection.", "These states are calculated without spin–orbit coupling, which would split Pt 5d."], "structure": {"cell": {"a": 9.844, "b": 4.462, "c": 8.889, "beta": 90.95}, "sites": [["La", "4e", 0.2437, 0.2445, 0.1281], ["Pt", "4e", 0.1223, 0.7432, 0.3773], ["Pt", "4e", 0.4998, 0.6828, 0.1406], ["Ge", "4e", 0.0001, 0.7418, 0.1254], ["Ge", "4e", 0.3788, 0.6983, 0.3897]], "relaxed_in": "r²SCAN", "starting_structure": "a calculated one from the Materials Project"}, "values": {"filled_shells": {"La 5d": {"electrons_per_atom": 2.1, "centre_eV": -2.92, "lower_mark_eV": -8.3, "upper_mark_eV": -0.4}, "La 4f": {"electrons_per_atom": 0.2, "centre_eV": -2.23, "lower_mark_eV": -5.7, "upper_mark_eV": -0.3}, "Pt 5d": {"electrons_per_atom": 8.9, "centre_eV": -3.9, "lower_mark_eV": -5.8, "upper_mark_eV": -2.0}, "Ge 4s": {"electrons_per_atom": 1.4, "centre_eV": -9.12, "lower_mark_eV": -10.9, "upper_mark_eV": -2.7}, "Ge 4p": {"electrons_per_atom": 2.8, "centre_eV": -3.74, "lower_mark_eV": -6.5, "upper_mark_eV": -0.7}}, "states_at_the_fermi_level_per_eV_per_atom": 0.38, "mean_states_per_eV_per_atom_in_ranges_from_the_fermi_level": {"−1.5 to 0 eV": 0.51, "−0.3 to 0 eV": 0.38, "0 to 0.3 eV": 0.42, "0 to 1.5 eV": 0.36}, "shares_at_the_fermi_level_percent": {"Ge 4p": 31, "La 5d": 29, "Pt 5d": 23, "Ge 4s": 6, "La 4f": 4, "the rest": 7}, "states_at_the_fermi_level_per_eV_per_atom_of_its_element": {"La 5d": 0.55, "La 4f": 0.076, "Pt 5d": 0.22, "Ge 4s": 0.053, "Ge 4p": 0.29}}, "ground_state": {"method": "r²SCAN", "program": "our DFT code", "energy_above_hull_meV_per_atom": 0, "magnetic_order": "none"}, "notes_on_the_results": {"notes": ["Within 1.5 eV of the Fermi level the density of states, per eV and atom and averaged over about 0.1 eV, is highest (0.67) at −1.15 eV. It stays above half of that from −2.23 to +0.93 eV. Within 1.5 eV of the Fermi level it is lowest (0.26) at +1.20 eV."]}, "run_times": {"this_property": ["Our DFT code, r²SCAN single point with density of states (20 atoms, 128 k-points, 840-point k-mesh for the density of states): 1.7 min on 16 vCPUs (AMD EPYC)."]}}